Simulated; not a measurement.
{"material": "SnS₂ on MoTe₂", "family": "stacked monolayers of unlike semiconductors", "design": {"first": "MoTe2", "second": "SnS2"}, "what": "The band offsets of one monolayer on another. The barrier for an electron is the second sheet's conduction edge less the first's, and for a hole the first's valence edge less the second's. Where a sheet's two faces are of different elements, the one named last faces the other sheet. A polar sheet's free structure may be given either way up. No sheet's stability was tested. Structures are Cartesian, in Å.", "method": "Each free sheet is relaxed in r²SCAN+rVV10 within its structure type, after a rough relaxation in PBEsol. Its band edges against the vacuum are HSE06's, with r²SCAN's shift by spin–orbit coupling. A slightly strained common cell, relaxed in r²SCAN+rVV10, adds the dipole that joining makes. It stands for a twisted or incommensurate stack, on which the spacing and binding depend. The sheets' mixing of states and screening of each other are left out, as are excitons, and an alloy is one ordered cell. All is in VASP, without spin polarisation.", "check_against_measurements": {"summary": "No barrier for electrons was scored against a measurement in this family. Five between dichalcogenides of Mo, W or Pt were missed by 0.07 eV on average (Baranowski 2017, Li 2021, Catanzaro 2023, Zhao 2024, Zhang 2025). The one that was found for another sheet, from MoS₂ into BN, is converted from two measurements for holes that disagree (Xing 2020, Huberich 2026), and the calculation is 1.3 eV under their mean. The barrier for holes failed its check, mostly through doubtful measurements that it missed by up to 2.8 eV, as from WSe₂ into SnS₂ (Zribi 2019). It was 0.4 to 0.5 eV too small into BN from three dichalcogenides (Ulstrup 2019, Sushko 2020, Magorrian 2022), and 0.4 too large from MoSe₂ into PbI₂ (Xiao 2020). From WS₂ into GaS it is 0.97 eV, against 0.58 for stoichiometric GaS and 0.92 for a sulphur-poor film (Lu 2021). The least change below is a guess from those misses. No binding energy was checked.", "properties": {"barrier for electrons": {"bar": "unchecked", "least_change_taken_as_resolved": "0.6 eV"}}, "failed": {"barrier for holes": "an error in a change of 1.12 eV, against a bar of 0.35 and 1.07 for predicting no change, mostly through three doubtful measurements among nine"}}, "caution": "Some of these results are doubtful; see the notes after them.", "first": {"name": "MoTe2", "formula": "MoTe2", "structure_type": "trigonal prisms, like MoS₂", "edges_against_the_facing_vacuum_eV": {"r2SCAN": {"valence": -5.036, "conduction": -3.867}, "HSE06": {"valence": -5.216, "conduction": -3.713}, "HSE06_with_spin_orbit_shift": {"valence": -5.084, "conduction": -3.716}}, "edges_in_this_cell's_zone": ["K", "K"], "gap_eV": 1.367, "least_direct_gap_eV": 1.367, "vacuum_rise_from_far_to_facing_side_eV": 0.0, "before_relaxing": {"symbols": ["Te", "Mo", "Te"], "cell": [[3.5894, 0.0, 0.0], [-1.7947, 3.108512, 0.0], [0.0, 0.0, 17.58497]], "positions": [[0.0, 2.072341, 7.0], [0.0, 0.0, 8.792485], [0.0, 2.072341, 10.58497]]}, "relaxed": {"symbols": ["Te", "Mo", "Te"], "cell": [[3.542262, 0.0, 0.0], [-1.771131, 3.067689, 0.0], [0.0, 0.0, 17.591053]], "positions": [[-0.0, 2.045126, 7.0], [-0.0, 0.0, 8.795526], [-0.0, 2.045126, 10.591053]]}}, "second": {"name": "SnS2", "formula": "SnS2", "structure_type": "octahedra, like CdI₂", "edges_against_the_facing_vacuum_eV": {"r2SCAN": {"valence": -7.094, "conduction": -5.125}, "HSE06": {"valence": -7.396, "conduction": -4.936}, "HSE06_with_spin_orbit_shift": {"valence": -7.391, "conduction": -4.934}}, "edges_in_this_cell's_zone": ["0.28 Å⁻¹ from Γ", "M"], "gap_eV": 2.457, "least_direct_gap_eV": 2.74, "vacuum_rise_from_far_to_facing_side_eV": 0.0, "before_relaxing": {"symbols": ["S", "Sn", "S"], "cell": [[3.4892, 0.0, 0.0], [-1.7446, 3.021736, 0.0], [0.0, 0.0, 16.753491]], "positions": [[-0.0, 2.014491, 7.0], [0.0, 0.0, 8.376745], [1.7446, 1.007245, 9.753491]]}, "relaxed": {"symbols": ["S", "Sn", "S"], "cell": [[3.656027, 0.0, 0.0], [-1.828014, 3.166213, 0.0], [0.0, 0.0, 16.933342]], "positions": [[-0.0, 2.110808, 7.0], [-0.0, 0.0, 8.466671], [1.828014, 1.055404, 9.933342]]}}, "alignment": "type II, with electrons in SnS₂ and holes in MoTe₂, 0.20 eV apart", "barriers_from_first_into_second_eV": {"electron": -1.164, "hole": 2.254}, "stack": {"principal_strains": [[0.0162, 0.0162], [-0.0154, -0.0154]], "spacing_A": 3.648, "rigid_binding_meV_per_A2": 14.56, "rise_of_second_sheet_by_the_dipole_eV": 0.053, "before_relaxing": {"symbols": ["Te", "Mo", "Te", "Te", "Mo", "Te", "Te", "Mo", "Te", "Te", "Mo", "Te", "Te", "Mo", "Te", "Te", "Mo", "Te", "Te", "Mo", "Te", "S", "Sn", "S", "S", "Sn", "S", "S", "Sn", "S", "S", "Sn", "S", "S", "Sn", "S", "S", "Sn", "S", "S", "Sn", "S"], "cell": [[9.523631, 0.0, 0.0], [-4.761814, 8.247707, 0.0], [0.0, 0.0, 24.016395]], "positions": [[4.081556, 0.785496, 7.0], [6.122334, 1.178244, 8.795526], [4.081556, 0.785496, 10.591053], [3.401297, 4.320227, 7.0], [5.442075, 4.712975, 8.795526], [3.401297, 4.320227, 10.591053], [0.68026, 1.96374, 7.0], [2.721038, 2.356488, 8.795526], [0.68026, 1.96374, 10.591053], [2.721038, 7.854959, 7.0], [0.0, 0.0, 8.795526], [2.721038, 7.854959, 10.591053], [1e-06, 5.498471, 7.0], [2.040779, 5.891219, 8.795526], [1e-06, 5.498471, 10.591053], [6.802594, 3.141984, 7.0], [-0.680259, 3.534731, 8.795526], [6.802594, 3.141984, 10.591053], [-3.401296, 6.676715, 7.0], [-1.360518, 7.069463, 8.795526], [-3.401296, 6.676715, 10.591053], [5.752075, 0.955497, 17.016395], [7.112594, 2.526488, 15.549724], [5.071815, 2.919236, 14.083053], [3.031038, 3.311984, 17.016395], [4.391557, 4.882975, 15.549724], [2.350778, 5.275724, 14.083053], [-2.411036, 8.02496, 17.016395], [3.711297, 1.348244, 15.549724], [1.670519, 1.740992, 14.083053], [0.310001, 5.668472, 17.016395], [1.670519, 7.239463, 15.549724], [-0.370259, 7.632212, 14.083053], [-0.370259, 2.13374, 17.016395], [0.99026, 3.704731, 15.549724], [-1.050519, 4.09748, 14.083053], [3.711298, 6.846716, 17.016395], [0.31, 0.17, 15.549724], [7.792852, 0.562749, 14.083053], [6.432335, 4.490228, 17.016395], [-1.730777, 6.061219, 15.549724], [5.752075, 6.453968, 14.083053]]}, "relaxed": {"symbols": ["Te", "Mo", "Te", "Te", "Mo", "Te", "Te", "Mo", "Te", "Te", "Mo", "Te", "Te", "Mo", "Te", "Te", "Mo", "Te", "Te", "Mo", "Te", "S", "Sn", "S", "S", "Sn", "S", "S", "Sn", "S", "S", "Sn", "S", "S", "Sn", "S", "S", "Sn", "S", "S", "Sn", "S"], "cell": [[9.523631, 0.0, 0.0], [-4.761814, 8.247707, 0.0], [0.0, 0.0, 24.172758]], "positions": [[4.08166, 0.785699, 7.000067], [6.122017, 1.178389, 8.775959], [4.080271, 0.78781, 10.553177], [3.40157, 4.319858, 7.000112], [5.442715, 4.711871, 8.775198], [3.402199, 4.318889, 10.553198], [0.680003, 1.963754, 7.00017], [2.720698, 2.356495, 8.775496], [0.675539, 1.965717, 10.549639], [2.720996, 7.854679, 7.000139], [-0.000872, 2.2e-05, 8.774347], [2.719303, 7.849564, 10.549288], [6.3e-05, 5.498476, 7.000322], [2.040964, 5.889647, 8.77505], [0.001447, 5.498848, 10.55538], [6.802339, 3.141836, 7.000099], [-0.681201, 3.535596, 8.775183], [6.804667, 3.141924, 10.554476], [-3.401054, 6.676714, 7.0], [-1.358729, 7.070545, 8.774793], [-3.397839, 6.678301, 10.543138], [5.752589, 0.954041, 17.171116], [7.113026, 2.527173, 15.685757], [5.070702, 2.919114, 14.196133], [3.030103, 3.314108, 17.172314], [4.391704, 4.882595, 15.686973], [2.348665, 5.279446, 14.197089], [-2.411067, 8.024056, 17.172196], [3.710879, 1.348594, 15.686201], [1.676165, 1.739908, 14.200258], [0.309346, 5.667885, 17.172758], [1.669925, 7.238064, 15.686179], [-0.370966, 7.630063, 14.199145], [-0.369088, 2.134833, 17.172203], [0.989497, 3.705529, 15.686983], [-1.049878, 4.0953, 14.196465], [3.710701, 6.84698, 17.172429], [0.30951, 0.170108, 15.68896], [7.795063, 0.567225, 14.200261], [6.432614, 4.4899, 17.172195], [-1.729402, 6.061347, 15.687463], [5.747668, 6.452476, 14.206386]]}}, "notes_on_the_results": {"warnings": ["Whatever its alignment is said to be, the junction has next to no gap, by HSE06's or r²SCAN's edges or at the k-points of the strained stack. Electrons can then cross between the sheets, which the stack's coarse k-mesh counts badly, so the dipole, the barriers and the type of alignment are unreliable."]}, "run_times": ["r²SCAN+rVV10 relaxation of a free sheet in VASP, on 9×9 k-points, 2 runs (3 atoms): 256 to 271 s each on 16 vCPUs (AMD EPYC, Intel Xeon).", "r²SCAN and HSE06 bands of a free sheet in VASP, on 18×18 k-points, 2 runs (3 atoms): 174 to 262 s each on 16 vCPUs (Intel Xeon).", "r²SCAN bands of a free sheet with spin–orbit coupling in VASP, on 36×36 k-points, 2 runs (3 atoms): 240 to 440 s each on 16 vCPUs (Intel Xeon).", "r²SCAN+rVV10 search for the stack's spacing in VASP, on 3×3 k-points, 2 runs (42 atoms): 1,635 to 2,286 s each on 16 vCPUs (AMD EPYC).", "r²SCAN+rVV10 relaxation of the stack in VASP, on 3×3 k-points (42 atoms): 1,312 s on 16 vCPUs (AMD EPYC).", "r²SCAN+rVV10 energy and dipole of the stack in VASP, on 3×3 k-points (42 atoms): 932 s on 16 vCPUs (AMD EPYC).", "r²SCAN+rVV10 energy and dipole of the stack's lower sheet in VASP, on 3×3 k-points (21 atoms): 648 s on 16 vCPUs (AMD EPYC).", "r²SCAN+rVV10 energy and dipole of the stack's upper sheet in VASP, on 3×3 k-points (21 atoms): 423 s on 16 vCPUs (AMD EPYC)."]}